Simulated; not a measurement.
{"fragment": "Al", "formula": "Al", "face": "RhAl(110)", "about": "Part of a network of reactions for the thermal atomic layer deposition of RhAl on itself. The slab was cut from the crystal at rev-vdW-DF2's lattice (a = 2.990 Å), and is 6.4 Å thick, with its lowest 50% of atoms held and Al and Rh outermost. In rev-vdW-DF2 it had the lowest surface energy of 8 endings of 5 low-index faces that aren't polar, each in its smallest cell, at chemical potentials midway between those of the film's equilibria with its two neighbouring solids. In rev-vdW-DF2's tests of this slab with Cl, CO and an adatom, a finer k-mesh than the energies' moved an energy of adsorption by up to 0.04 eV (2.3%), a wider cell (where the site was the same) by 0.009 eV (0.5%), and more held layers by 0.06 eV (3.7%), where the percentages are of those energies' mean size.", "method": "Plane-wave PAW DFT. rev-vdW-DF2 made the structures and vibrations, from starts that learned potentials proposed, and r²SCAN+rVV10, optB88-vdW and RPBE are single points on those structures. optB88-vdW is close kin to rev-vdW-DF2, so their agreement shows little, and RPBE has no dispersion, so it binds large fragments too weakly. A star marks what is adsorbed. Each fragment is alone in its cell on a clean face, where a film that grows is crowded and rough. Energies are electronic, with no zero-point energy unless they say so. The slab is Al32Rh32, with its lowest 32 atoms held, in a cell of 1.01 nm² by 22.5 Å, with a dipole correction. Its k-mesh is 2×2 shifted for structures and 3×3 for energies, which are extrapolated from a Gaussian smearing of 0.2 eV. Each energy had a search for lower electronic states. rev-vdW-DF2's also tested for a magnet, and the other methods have spin only where it found one. Free molecules and solids were relaxed in rev-vdW-DF2 too, in cells and meshes of their own, and each method has one cutoff for them and the slab. Atoms count as bonded within 1.22 times the sum of their covalent radii plus 0.1 Å, and hollows of different stacking aren't told apart. Wavenumbers are with the slab held still, so by the reduced mass the stretch of a bond to one of its atoms is too low, by up to about half where that atom is much the lighter.", "search": "The learned potential PET-MAD relaxed 32 starts, which were made by docking it at random sites. Another learned potential relaxed 48 more starts. DFT relaxed 2 of the proposed structures.", "known_errors": ["Against 9 binding energies of H, O and small molecules on Ru, Rh and Ir, derived from measurements, the mean absolute error was 0.33 eV (29% of the mean size) in rev-vdW-DF2, 0.49 (43%) in r²SCAN+rVV10, 0.33 (29%) in optB88-vdW and 0.29 (25%) in RPBE. In rev-vdW-DF2, all of them were too strong. RPBE's error is mostly that of NH₃ and two alkanes, which it binds too weakly or not at all. In rev-vdW-DF2, 7 differences between them of over 0.2 eV (0.61 on average) were 25% off, and 100% had the right sign. So rev-vdW-DF2 missed our pass mark (0.2 eV and 25%, with differences under 50% off and 85% right in sign). Trends between faces are barely tested. No measured case had a halogen, a precursor or a large ligand, or was on Mo or a compound.", "A random 75 early fragments were searched again, about three times as hard and from another seed. In rev-vdW-DF2 that found a state over 0.1 eV lower (3% of a mean formation energy) in 6 of them, by at most 0.8 eV. The larger ones among them had had about 50 to 65 starts on PET-MAD, where later ones have 112."], "formation_energy_eV": {"reaction": "Al(solid) → Al*", "rev-vdW-DF2": -0.6, "r²SCAN+rVV10": -0.55, "optB88-vdW": -0.64, "RPBE": -0.36, "range": "0.28 eV, 52% of their mean size (0.09 eV without RPBE)", "signs": "agree"}, "in_rev-vdW-DF2": {"bonded": "Al to 2 Al and 2 Rh", "bonds_to_the_slab_Å": {"Al1–Rh(s)": [2.39, 2.39], "Al1–Al(s)": [2.87, 2.87]}, "bader_charge_e": 1.0, "work_function_eV": {"clean": 5.05, "with_it": 4.64}, "d_band_centre_of_the_bonded_atoms_when_clean_eV": -1.61, "largest_move_of_a_slab_atom_Å": 0.13, "wavenumbers_cm-1": "141 208 295", "poses_and_their_eV_above_it_on_the_structures_mesh": [["Al to 2 Al and 2 Rh", 0.0], ["Al to 2 Al and 2 Rh", 0.67]], "structure_Å": "Al1 0.00 0.00 1.75; Al(s) -1.80 1.27 -0.09; Al(s) 1.80 -1.27 -0.09; Rh(s) 0.87 1.23 -0.10; Rh(s) -0.87 -1.22 -0.10"}, "run_times": ["a search for a fragment's poses with the learned potential PET-MAD (65 atoms): 94 s on 16 vCPUs (Intel Xeon).", "relaxations with a learned potential, and not DFT (65 atoms): 5 s on one shared H100.", "rev-vdW-DF2 relaxation of a slab, 3 runs (64 to 65 atoms): 21 to 84 s each on 16 vCPUs (AMD EPYC, Intel Xeon).", "rev-vdW-DF2 single point on a slab, with a search for lower electronic states, 3 runs (64 to 65 atoms): 12 to 139 s each on 16 vCPUs (AMD EPYC).", "r²SCAN+rVV10 single point on a slab, with a search for lower electronic states, 2 runs (64 to 65 atoms): 55 to 64 s each on 16 vCPUs (AMD EPYC).", "optB88-vdW single point on a slab, with a search for lower electronic states, 2 runs (64 to 65 atoms): 19 to 29 s each on 16 vCPUs (AMD EPYC).", "RPBE single point on a slab, with a search for lower electronic states, 2 runs (64 to 65 atoms): 16 to 18 s each on 16 vCPUs (AMD EPYC).", "rev-vdW-DF2 force constants of an adsorbate by finite differences in the DFT code (65 atoms): 63 s on 16 vCPUs (Intel Xeon)."]}